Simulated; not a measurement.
{"formula": "SrPd5Ge3", "space_group": "Cmcm", "property": "relaxed structure and formation energy", "method": {"name": "r²SCAN", "program": "dft", "known_error": "On alloys and other crystals with few anions or none in our tests, it missed measured formation enthalpies by 0.05 eV per atom and volumes by 1.5% on average. Its competing phases and elements may have used any of our builds. Put on one zero, their energies agreed within 0.13 meV per atom in nine of ten, but about one magnetic run in fifty ended in another state."}, "notes": ["A learned potential took the relaxation's first steps, and DFT finished it. No distortion of lower symmetry was looked for, except any that an order of spins or orbitals brings, so the crystal may be unstable against one.", "The hull is built from a list of measured and predicted phases of these elements, in the same method. Most of those were relaxed by a learned potential and then loosely by DFT, which in a few left the potential's cell as it was.", "In our tests the cohesive energies of 22 transition metals missed by 0.4 eV per atom on average, and a compound carries its elements' errors in proportion.", "The states at the Fermi level are averaged over about 0.1 eV.", "A label such as Pd1 counts that element's sites, in the structure's order.", "The formation energy is relative to fcc Sr (ferromagnetic in r²SCAN, unlike the real metal; the moments lower that metal by about 8 meV per Sr atom), fcc Pd (ferromagnetic in r²SCAN, unlike the real metal; the moments lower that metal by about 10 meV per Pd atom) and diamond Ge."], "structure": {"cell": {"a": 3.964, "b": 12.974, "c": 12.843}, "sites": [["Sr", "4c", 0, 0.1557, 0.25], ["Pd", "4a", 0, 0, 0], ["Pd", "8f", 0, 0.2003, 0.5704], ["Pd", "8f", 0, 0.4477, 0.1441], ["Ge", "4c", 0, 0.8871, 0.25], ["Ge", "8f", 0, 0.3821, 0.5399]], "relaxed_in": "r²SCAN", "before_relaxation": {"source": "a calculated one from the Alexandria database", "space_group": "Cmcm", "cell": {"a": 3.995, "b": 13.091, "c": 12.964}, "sites": [["Sr", "4c", 0, 0.1557, 0.25], ["Pd", "4a", 0, 0, 0], ["Pd", "8f", 0, 0.2004, 0.5709], ["Pd", "8f", 0, 0.4479, 0.1442], ["Ge", "4c", 0, 0.8875, 0.25], ["Ge", "8f", 0, 0.3821, 0.5402]]}}, "values": {"formation_energy_eV_per_atom": -0.629, "energy_above_hull_meV_per_atom": 27, "cohesive_energy_eV_per_atom": 4.4, "band_gap_eV": 0.0, "states_at_fermi_level_per_eV_per_atom": 0.4, "unenhanced_sommerfeld_coefficient_mJ_per_K2_per_mol_of_atoms": 0.93, "density_g_per_cm3": 8.42, "volume_Å3_per_atom": 18.35, "magnetic_order": "none", "dimensions_of_bonding": 3, "is_polar": false, "nearest_neighbours_Å": {"Pd–Ge": 2.39, "Sr–Ge": 3.38}, "neighbours": {"Sr": "7 Ge (4 at 3.38, 1 at 3.48 and 2 at 3.60 Å), 10 Pd (4 at 3.57, 4 at 3.61 and 2 at 3.79 Å) and 2 Sr at 3.96 Å", "Pd1": "4 Ge at 2.56 Å, 6 Pd (2 at 2.75 and 4 at 2.80 Å) and 2 Sr at 3.79 Å [2 more Ge at 3.53 Å]", "Pd2": "4 Ge (1 at 2.39, 1 at 2.57 and 2 at 2.66 Å), 5 Pd (1 at 2.75, 2 at 2.92 and 2 at 2.98 Å) and 2 Sr at 3.57 Å", "Pd3": "4 Ge (1 at 2.51, 2 at 2.53 and 1 at 2.58 Å), 5 Pd (1 at 2.72, 2 at 2.80 and 2 at 2.92 Å) and 2 Sr at 3.61 Å", "Ge1": "6 Pd (4 at 2.53 and 2 at 2.57 Å) and 3 Sr (1 at 3.48 and 2 at 3.60 Å) [2 more Pd at 3.53 Å]", "Ge2": "7 Pd at 2.39 to 2.66 Å, 1 Ge at 3.23 Å and 2 Sr at 3.38 Å"}, "lowest_mixture_of_other_formulas": [{"formula": "Sr2Pd12Ge7", "space_group": "P-6", "share_of_atoms": 0.849, "formation_energy_eV_per_atom": -0.628, "structure_is_from": "Alexandria"}, {"formula": "SrPd2Ge2", "space_group": "I4/mmm", "share_of_atoms": 0.101, "formation_energy_eV_per_atom": -0.731, "structure_is_from": "the Materials Project"}, {"formula": "SrPd3Ge", "space_group": "I4_1md", "share_of_atoms": 0.051, "formation_energy_eV_per_atom": -0.696, "structure_is_by_analogy": true}], "energy_above_that_mixture_meV_per_atom": 13}, "notes_on_the_results": {"notes": ["The crystal lies 27 meV per atom above another structure of this formula, one built by analogy with a form of CePd₅Ge₃, in space group Pnma. That structure has a formation energy of −0.655 eV per atom and 17.3 Å³ per atom, and is listed with 36 atoms in its primitive cell. On its own mesh of k-points, that structure's gap is zero in r²SCAN.", "The relaxed crystal is itself among the listed phases, one from Alexandria.", "No lower state came from starting with parallel spins."]}, "run_times": {"relaxation_and_ground_state": ["The learned potential PET-MAD, first guess at the structure, which DFT may not use (18 atoms): 10 s on 4 vCPUs (AMD EPYC).", "r²SCAN single point, 2 runs (18 atoms): 30 s (40 k-points, spin-polarised) and 32 s (96 k-points, light settings) on 4 vCPUs.", "r²SCAN single point, 3 runs (18 atoms): from 14 s to 23 s (both of those: 96 k-points, spin-polarised, light settings) on 16 vCPUs (AMD EPYC), summing to 57 s.", "r²SCAN relaxation (18 atoms, 180 k-points, 5 steps): 24 s on 16 vCPUs (AMD EPYC).", "r²SCAN single point with band energies (18 atoms, 180 k-points, bands at 124 k-points): 32 s on 16 vCPUs (AMD EPYC).", "Together these used 35 vCPU-minutes."]}}